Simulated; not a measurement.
{"formula": "PrBi2O4Cl", "space_group": "P4/mmm", "property": "band gap", "method": {"name": "HSE06, without phonons or spin–orbit coupling, but for the values that name the coupling", "program": "our DFT code", "known_error": "In our tests on six semiconductors with 4f electrons in the core, HSE06's gap was narrower than the measured one, mostly an edge of absorption, by 0.35 eV on average and by up to 0.6."}, "notes": ["Real 4f levels can lie within the gap, and absorb light below it.", "The remaining notes are on the crystal's structure and ground state.", "Pr is calculated as trivalent, with its 4f electrons held in the core, so their moment and levels are left out. Its PAW file is pslibrary's, regenerated with an added f projector that was set by agreement with VASP.", "Pr's filled 4f level can really lie above the anions' bands, and narrow the gap greatly. Pr₂O₃'s measured optical gap is 3.9 eV (quoted by Boust et al., arXiv:2110.00400), while in our test HSE06 gave 5.3 with Pr's 4f shell frozen.", "The ground state's values with spin–orbit coupling are our DFT code's without it, plus the changes that VASP finds in r²SCAN, since our DFT code can't add it with our PAW files that hold 4f electrons in the core."], "caution": "The crystal's structure or ground state is in some doubt; see the notes after the results.", "structure": {"cell": {"a": 3.94, "c": 9.119}, "sites": [["Pr", "1a", 0, 0, 0], ["Bi", "2h", 0.5, 0.5, 0.282], ["O", "4i", 0, 0.5, 0.1642], ["Cl", "1b", 0, 0, 0.5]], "relaxed_in": "r²SCAN", "starting_structure": "a measured one from the Crystallography Open Database"}, "values": {"band_gap_eV": 2.22, "gap_type": "indirect", "valence_top_at": "R", "conduction_bottom_at": "Γ", "least_direct_gap_eV": 2.7, "least_direct_gap_at": "Γ", "band_gap_with_spin_orbit_eV": 2.08, "least_direct_gap_with_spin_orbit_eV": 2.57}, "ground_state": {"method": "r²SCAN", "program": "our DFT code", "energy_above_hull_meV_per_atom": 0, "band_gap_eV": 1.7, "band_gap_with_spin_orbit_eV": 1.56, "magnetic_order_without_4f_moments": "none"}, "notes_on_the_results": {"notes": ["The gap with spin–orbit coupling is HSE06's, less the 0.14 eV that the coupling takes from the gap in VASP's r²SCAN on this structure. That is only an estimate, and may be too wide, since VASP's band edges weren't searched for. The least direct gap with it is estimated in the same way. The coupling can't be added in our DFT code, since our PAW files with 4f electrons in the core are only scalar-relativistic.", "The remaining notes are on the crystal's structure and ground state.", "The ground state's band edges weren't searched for again with spin–orbit coupling, so its gap with that may be too wide."]}, "run_times": {"this_property": ["Our DFT code, HSE06 single point with band energies (8 atoms, 64 k-points, bands at 2 k-points): 30 s on 16 vCPUs (AMD EPYC)."]}}